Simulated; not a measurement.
{"formula": "Ca8Mg2Pt", "space_group": "C2/m", "property": "optical response and colour of a metal", "method": {"name": "r²SCAN", "program": "dft", "known_error": "In our tests on 21 metals, its reflectance near 633 nm missed the measured one by 4 percentage points in the median, but by 19 to 28 in copper, TiN and AuAl₂, and in an earlier test by 38 in VN."}, "notes": ["The spectrum is that of independent particles, without local fields or spin–orbit coupling. The free electrons' damping isn't calculated, but taken as 0.1 eV. The transitions between bands are smeared by 0.1 eV, and their lifetimes, which would smooth peaks and dips, are left out.", "A reflectance is a flat surface's at normal incidence, and the colour is that of its mirror reflection in daylight. They and ε are means over polarisations. The film is free-standing and has that mean ε, and the sunlight is AM1.5G. The sphere is far smaller than the wavelength, and a value for a range is a mean over photon energy.", "The lowest plasmon is taken as the first energy at which ε₁ rises through zero with an ε₂ under 2, or under 5 if that zero is sharp. The strongest peak of energy loss can lie far higher. Over 8 eV ε₁ often grazes zero, so the plasmon can be many eV wide, and another zero could have counted. Its energy hasn't been tested against measurement."], "values": {"unscreened_plasma_energy_of_free_electrons_eV": 3.01, "least_unscreened_plasma_energy_over_polarisations_eV": 2.93, "polarisation_of_plasmon_and_onset": "none, as they are those of the mean ε", "lowest_plasmon_eV": 9.4, "interband_onset_eV": null, "reflectance_percent": {"450 nm": 50, "550 nm": 66, "633 nm": 70, "650 nm": 71}, "permittivity_at_633_nm": {"ε1": -8.0, "ε2": 5.8}, "interband_ε2": {"0.5 eV": 85, "0.75 eV": 40, "1 eV": 23, "1.25 eV": 14, "1.5 eV": 8.7, "2 eV": 5.5, "3 eV": 3.6, "5 eV": 3.1}, "plasmonic_quality_−ε1/ε2_at_633_nm": 1.4, "colour_CIELAB": {"L*": 85, "a*": -3, "b*": 14, "C*": 15}, "sunlight_absorbed_by_an_opaque_piece_percent": 30, "daylight_through_a_10_nm_film_percent": 57, "width_of_hyperbolic_range_eV": 0.0, "absorption_of_a_small_sphere_in_water_um2_per_um3": {"400 to 700 nm": 56, "700 to 1350 nm": 5.9}, "mean_interband_ε2_from_800_to_2500_nm": 29}, "structure": {"cell": {"a": 19.445, "b": 5.695, "c": 7.212, "beta": 110.12}, "sites": [["Ca", "4i", 0.0912, 0, 0.4099], ["Ca", "4i", 0.1391, 0, 0.9515], ["Ca", "4i", 0.2913, 0, 0.7146], ["Ca", "4i", 0.4844, 0, 0.2121], ["Mg", "4i", 0.3186, 0, 0.2749], ["Pt", "2a", 0, 0, 0]], "relaxed_in": "r²SCAN", "starting_structure": "a calculated one from the Alexandria database"}, "ground_state": {"method": "r²SCAN", "program": "dft", "energy_above_hull_meV_per_atom": 59, "magnetic_order": "none"}, "notes_on_the_results": {"notes": ["The free electrons' plasma energy is 3.01 eV (3.1 along b, 3.0 nearly perpendicular to the bc plane and 2.9 at 6° from c). The mean ε₁ first rises through zero at 4.59 eV, but with an ε₂ of 2.7 that is too damped to count as a plasmon. With such a loss a zero counts only if its width is under a fifth of its energy, and this one's width is more than that energy. The lowest zero that is sharp, or has little loss, is the plasmon at 9.40 eV.", "Up to 8 eV, the mean ε₂ of the transitions between bands has a local peak of 3.5 at 5.3 eV. It is already over 1 at 0.3 eV, the lowest energy that is looked at, so no onset is given. A clear window, in which it stays under 1 just above the plasmon, is looked for only where the plasmon lies under 5 eV.", "At 633 nm, depending on the polarisation, the reflectance runs from 67 to 72%, a contrast of 5 points.", "Between 0.5 and 5 eV, a small sphere of it in water absorbs with its most prominent peak at 2.71 eV, where its cross-section for each volume is 88 μm² per μm³ and ε is −3.4 + 3.0i for the polarisation that absorbs most. The sphere's plasmon needs ε₁ near −3.5 and a small ε₂.", "From 4.37 eV to 4.89 eV, ε₁ is negative for one polarisation and positive for another, and that is the widest of several such stretches. But to count as hyperbolic it has to be larger in size than ε₂ in both, and no such range is 0.05 eV wide. Within that stretch it comes nearest at 4.63 eV, where ε is −0.27 + 2.6i at 33° from c and 0.30 + 2.9i along b."]}, "run_times": {"this_property": ["r²SCAN single point with independent-particle optics (11 atoms, 200 k-points, 100-point k-mesh for the optics, 206 bands, k·p interpolation between the k-points): 57 s on 16 vCPUs (AMD EPYC)."]}}